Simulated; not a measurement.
{"material": "amorphous Hf₀.₇B₀.₃O₁.₈₅ on GaN", "family": "amorphous insulators on GaN and silicon carbide", "design": {"channel": "GaN", "host": "Hf", "guest": "B", "share": 0.3, "nitrogen": 0}, "what": "one cell of amorphous Hf₀.₇B₀.₃O₁.₈₅", "formula": "Hf28B12O74", "method": "Quenched from the melt with the learned potential PET-MAD, which also gave the vibrations, and relaxed with its cell in r²SCAN (our DFT code). The gap with vibrations is from one snapshot, so its difference from the gap at rest is noisy. A gap is at Γ. It passes over one filled level for every 20 anions, and up to as many empty ones that are spread over fewer than ten atoms. The optical permittivity is from r²SCAN in VASP.", "check_against_measurements": {"summary": "Barriers for holes were compared with 18 photoemission values from three groups, mostly of simple oxides on GaN. A change of insulator within one group's values was 0.63 eV off, against 1.03 eV for predicting no change, but among the metal oxides alone it was hardly better than predicting no change. Barriers for electrons failed the same check (1.6 eV off, no better than no change), and oxynitrides, the interface's own dipole and the other properties are unchecked.", "properties": {"barrier for holes": {"bar": "missed, with an error in a change of 0.63 eV, where 0.5 was allowed and predicting no change gives 1.03", "least_change_taken_as_resolved": "0.65 eV"}}, "failed": {"barrier for electrons": "an error in a change of 1.63 eV, against a bar of 0.50 and 1.60 for predicting no change"}}, "known_limit": "Against 12 measured cases on GaN and SiC, ten of this method's conduction edges were within about 0.8 eV, as often high as low. MgO's was about 3 eV too low, and that of an oxide of Al and Ti 1.5 eV too high. So a change in the barrier for electrons between insulators was no better than predicting none.", "caveats": ["By our own rule, a cell is partly crystallised if its cations' strongest Bragg peak is over half a perfect crystal's. Glassy ones have 0.15 to 0.4 of it, and some lie between.", "The hybrid's gaps of these glasses can miss those of real films by about 2 eV either way. Silica's is 9.9 eV against a measured 8.9 (Afanas'ev and Stesmans, 2000), and MgO's barriers on GaN are 2.3 eV for holes and 0.1 for electrons, against a measured 1.2 and 2.8 (Supardan and colleagues, 2019)."], "quench_ps": 13.8, "partly_crystallised": false, "density_g_cm3": 7.009, "optical_permittivity_zz": 3.491, "gap_ev": {"r2scan": 4.883, "hse06": 6.037, "dielectric_dependent_pbe0": 7.171, "dielectric_dependent_pbe0_with_vibrations": 6.9}, "cations": {"B": {"anions_around": 3.083, "median_bond_angstrom": 1.375}, "Hf": {"anions_around": 6.25, "median_bond_angstrom": 2.11}}, "largest_force_left_ev_angstrom": 0.027, "structure_from_learned_potential": {"lattice_angstrom": [[11.435, 0.0, 0.0], [0.0, 11.435, 0.0], [0.0, 0.0, 11.435]], "sites_fractional": [["O", 0.7929, 0.661, 0.6426], ["O", 0.9791, 0.9108, 0.2167], ["O", 0.8491, 0.5322, 0.3813], ["Hf", 0.6445, 0.8542, 0.3063], ["B", 0.4782, 0.0511, 0.4608], ["O", 0.1402, 0.4379, 0.6006], ["O", 0.7087, 0.6109, 0.86], ["Hf", 0.754, 0.6652, 0.4652], ["Hf", 0.1705, 0.8678, 0.1184], ["O", 0.2999, 0.1655, 0.1226], ["B", 0.9387, 0.5106, 0.2955], ["O", 0.2696, 0.7075, 0.105], ["O", 0.8594, 0.7204, 0.9726], ["B", 0.5812, 0.2126, 0.5607], ["Hf", 0.2243, 0.9568, 0.4239], ["B", 0.2281, 0.1699, 0.2351], ["Hf", 0.5738, 0.1535, 0.8229], ["O", 0.6711, 0.863, 0.8896], ["Hf", 0.2509, 0.8735, 0.7364], ["O", 0.6287, 0.7937, 0.4898], ["O", 0.336, 0.4511, 0.54], ["O", 0.1887, 0.9831, 0.618], ["Hf", 0.2599, 0.1095, 0.9545], ["Hf", 0.9063, 0.117, 0.8716], ["O", 0.1431, 0.1981, 0.8603], ["O", 0.3429, 0.9294, 0.0966], ["O", 0.67, 0.5098, 0.531], ["B", 0.5883, 0.5868, 0.2572], ["O", 0.5491, 0.016, 0.7356], ["Hf", 0.9695, 0.3536, 0.6415], ["O", 0.7549, 0.9796, 0.366], ["O", 0.7127, 0.6128, 0.0608], ["O", 0.4864, 0.7444, 0.9755], ["O", 0.7471, 0.8405, 0.1546], ["O", 0.8897, 0.9656, 0.9863], ["Hf", 0.032, 0.25, 0.3695], ["Hf", 0.929, 0.9344, 0.4003], ["O", 0.9672, 0.5498, 0.6449], ["O", 0.5393, 0.4723, 0.8003], ["O", 0.6548, 0.2368, 0.4669], ["O", 0.2227, 0.2852, 0.2964], ["O", 0.0405, 0.7721, 0.0551], ["O", 0.1265, 0.018, 0.0323], ["Hf", 0.8981, 0.7505, 0.1579], ["O", 0.4175, 0.2272, 0.883], ["O", 0.5996, 0.4783, 0.3042], ["O", 0.556, 0.9207, 0.1608], ["O", 0.9977, 0.9837, 0.7855], ["O", 0.9536, 0.1976, 0.0119], ["O", 0.5593, 0.1765, 0.1864], ["Hf", 0.3797, 0.3902, 0.8292], ["Hf", 0.1248, 0.5721, 0.7364], ["O", 0.4441, 0.6235, 0.5667], ["O", 0.3839, 0.5208, 0.9614], ["Hf", 0.7104, 0.1368, 0.2948], ["O", 0.4648, 0.7954, 0.3244], ["O", 0.9358, 0.1947, 0.7158], ["O", 0.0626, 0.3856, 0.7998], ["O", 0.1054, 0.1462, 0.2239], ["B", 0.1392, 0.3193, 0.8617], ["Hf", 0.7403, 0.3892, 0.4185], ["O", 0.727, 0.3109, 0.2609], ["B", 0.7656, 0.6501, 0.962], ["O", 0.2048, 0.8675, 0.2817], ["O", 0.4868, 0.1418, 0.535], ["O", 0.6582, 0.6704, 0.3047], ["O", 0.5945, 0.2535, 0.6712], ["O", 0.0734, 0.2319, 0.5429], ["O", 0.9011, 0.1431, 0.3096], ["O", 0.1573, 0.7257, 0.6453], ["O", 0.269, 0.7871, 0.4903], ["O", 0.534, 0.0329, 0.9683], ["Hf", 0.9864, 0.8334, 0.8895], ["Hf", 0.699, 0.966, 0.0249], ["Hf", 0.4338, 0.054, 0.1925], ["Hf", 0.0305, 0.0711, 0.6199], ["O", 0.8859, 0.323, 0.4833], ["O", 0.9602, 0.7129, 0.7617], ["B", 0.3659, 0.5458, 0.6074], ["Hf", 0.2292, 0.5471, 0.0324], ["O", 0.5408, 0.0371, 0.3567], ["B", 0.2766, 0.3764, 0.2322], ["O", 0.4159, 0.8194, 0.7023], ["B", 0.2517, 0.3938, 0.6087], ["O", 0.1232, 0.5871, 0.9051], ["O", 0.311, 0.552, 0.7189], ["O", 0.2247, 0.375, 0.929], ["B", 0.9047, 0.6446, 0.6843], ["Hf", 0.5592, 0.3527, 0.1818], ["O", 0.4003, 0.9645, 0.4889], ["Hf", 0.5604, 0.5682, 0.9714], ["O", 0.2982, 0.0849, 0.31], ["O", 0.7729, 0.0842, 0.1418], ["O", 0.8478, 0.7746, 0.3652], ["O", 0.0675, 0.8193, 0.474], ["O", 0.8089, 0.397, 0.7189], ["O", 0.7335, 0.1181, 0.8897], ["O", 0.1583, 0.8215, 0.8694], ["Hf", 0.9604, 0.0795, 0.137], ["O", 0.5118, 0.6078, 0.1655], ["O", 0.9538, 0.5958, 0.215], ["O", 0.2904, 0.3207, 0.6936], ["Hf", 0.4521, 0.7863, 0.5148], ["Hf", 0.6887, 0.5072, 0.7095], ["B", 0.1559, 0.7685, 0.5321], ["O", 0.3273, 0.984, 0.8532], ["O", 0.5855, 0.4038, 0.0254], ["O", 0.2103, 0.4579, 0.1785], ["Hf", 0.5064, 0.8924, 0.851], ["O", 0.3942, 0.3705, 0.2196], ["O", 0.8972, 0.9881, 0.5595], ["O", 0.0744, 0.0472, 0.4291], ["O", 0.9962, 0.407, 0.3004], ["Hf", 0.4294, 0.7722, 0.1417]]}, "structure_after_r2scan": {"lattice_angstrom": [[11.443, 0.169, 0.249], [0.169, 11.77, -0.036], [0.249, -0.036, 11.11]], "sites_fractional": [["O", 0.7985, 0.6511, 0.6301], ["O", 0.9833, 0.908, 0.2238], ["O", 0.8386, 0.5303, 0.3592], ["Hf", 0.6484, 0.8585, 0.3096], ["B", 0.4843, 0.0481, 0.4666], ["O", 0.1468, 0.4236, 0.5956], ["O", 0.7139, 0.6135, 0.8593], ["Hf", 0.7461, 0.6585, 0.4572], ["Hf", 0.1675, 0.8706, 0.1246], ["O", 0.3012, 0.1635, 0.1179], ["B", 0.935, 0.5106, 0.2754], ["O", 0.2667, 0.7122, 0.1091], ["O", 0.8616, 0.7169, 0.9726], ["B", 0.5814, 0.2108, 0.5661], ["Hf", 0.2321, 0.9709, 0.4262], ["B", 0.2304, 0.1696, 0.2347], ["Hf", 0.5687, 0.1488, 0.83], ["O", 0.6665, 0.868, 0.8912], ["Hf", 0.2539, 0.876, 0.7235], ["O", 0.6263, 0.792, 0.4934], ["O", 0.3421, 0.4448, 0.5233], ["O", 0.1864, 0.9981, 0.6213], ["Hf", 0.2584, 0.1066, 0.9526], ["Hf", 0.8998, 0.1151, 0.8774], ["O", 0.1511, 0.211, 0.8722], ["O", 0.3407, 0.927, 0.0973], ["O", 0.6663, 0.5093, 0.5293], ["B", 0.584, 0.5886, 0.2539], ["O", 0.5508, 0.0141, 0.7419], ["Hf", 0.9735, 0.3511, 0.645], ["O", 0.7638, 0.9749, 0.368], ["O", 0.7101, 0.6131, 0.0646], ["O", 0.4872, 0.7444, 0.9743], ["O", 0.7516, 0.8411, 0.1544], ["O", 0.8872, 0.9634, 0.9862], ["Hf", 0.0264, 0.2624, 0.3578], ["Hf", 0.9315, 0.9093, 0.4163], ["O", 0.9744, 0.554, 0.6673], ["O", 0.544, 0.4784, 0.7983], ["O", 0.66, 0.2385, 0.4729], ["O", 0.2163, 0.2864, 0.2894], ["O", 0.0426, 0.7806, 0.0507], ["O", 0.1265, 0.0177, 0.0354], ["Hf", 0.9022, 0.751, 0.1573], ["O", 0.414, 0.2303, 0.8873], ["O", 0.6027, 0.4807, 0.2953], ["O", 0.5571, 0.9146, 0.1591], ["O", 0.9974, 0.9907, 0.7858], ["O", 0.9504, 0.189, 0.0197], ["O", 0.5616, 0.1757, 0.1895], ["Hf", 0.3873, 0.391, 0.827], ["Hf", 0.1364, 0.557, 0.7397], ["O", 0.4301, 0.6239, 0.542], ["O", 0.383, 0.5267, 0.9613], ["Hf", 0.7126, 0.134, 0.3036], ["O", 0.4602, 0.803, 0.3277], ["O", 0.937, 0.1986, 0.7221], ["O", 0.0608, 0.3869, 0.8058], ["O", 0.109, 0.1405, 0.2317], ["B", 0.1424, 0.3274, 0.8668], ["Hf", 0.7399, 0.3898, 0.4131], ["O", 0.7232, 0.3049, 0.259], ["B", 0.7673, 0.6505, 0.9646], ["O", 0.2091, 0.8703, 0.2921], ["O", 0.492, 0.1403, 0.5384], ["O", 0.6461, 0.6726, 0.3034], ["O", 0.5888, 0.2494, 0.6806], ["O", 0.065, 0.2251, 0.5306], ["O", 0.8985, 0.158, 0.3089], ["O", 0.161, 0.7067, 0.6503], ["O", 0.2594, 0.8114, 0.5138], ["O", 0.5197, 0.038, 0.9835], ["Hf", 0.9848, 0.836, 0.8822], ["Hf", 0.6989, 0.9647, 0.0271], ["Hf", 0.4435, 0.055, 0.1776], ["Hf", 0.0213, 0.0701, 0.6166], ["O", 0.8907, 0.3428, 0.4811], ["O", 0.9407, 0.743, 0.7431], ["B", 0.3675, 0.5387, 0.5896], ["Hf", 0.2278, 0.5574, 0.0371], ["O", 0.5495, 0.0311, 0.3583], ["B", 0.2781, 0.3757, 0.2326], ["O", 0.4234, 0.815, 0.7052], ["B", 0.2622, 0.3864, 0.5994], ["O", 0.1228, 0.5988, 0.907], ["O", 0.3207, 0.5403, 0.7102], ["O", 0.2263, 0.3918, 0.9217], ["B", 0.9075, 0.6528, 0.682], ["Hf", 0.562, 0.3489, 0.182], ["O", 0.4063, 0.9667, 0.4995], ["Hf", 0.5592, 0.5704, 0.973], ["O", 0.3053, 0.0914, 0.3107], ["O", 0.7736, 0.0753, 0.1481], ["O", 0.8425, 0.7651, 0.3578], ["O", 0.0515, 0.7873, 0.4858], ["O", 0.8103, 0.3954, 0.718], ["O", 0.7262, 0.1144, 0.8992], ["O", 0.1571, 0.83, 0.8579], ["Hf", 0.9617, 0.0751, 0.1461], ["O", 0.5032, 0.611, 0.167], ["O", 0.9649, 0.5977, 0.2026], ["O", 0.3061, 0.3203, 0.6871], ["Hf", 0.4502, 0.7855, 0.5136], ["Hf", 0.6964, 0.5108, 0.7101], ["B", 0.1488, 0.7615, 0.5424], ["O", 0.3267, 0.9822, 0.8449], ["O", 0.5852, 0.4072, 0.0236], ["O", 0.2181, 0.4625, 0.1827], ["Hf", 0.5003, 0.8921, 0.854], ["O", 0.3958, 0.365, 0.2256], ["O", 0.8888, 0.9821, 0.5704], ["O", 0.066, 0.0217, 0.4326], ["O", 0.987, 0.4058, 0.2731], ["Hf", 0.4252, 0.7753, 0.1465]]}, "run_times": ["r²SCAN and HSE06 on the channel's crystal in our DFT code (4 atoms): 11 s on 16 vCPUs (Intel Xeon).", "melt, quench and vibrations of the glass with PET-MAD, 6 runs (114 atoms): 2,538 to 2,713 s each on 4 vCPUs (AMD EPYC).", "r²SCAN relaxation of the glass in our DFT code, 6 runs (114 atoms): 170 to 969 s each on 16 vCPUs (AMD EPYC, Intel Xeon).", "levels of the glass in our DFT code, once with HSE06 and twice with dielectric-dependent PBE0, 6 runs (114 atoms): 505 to 909 s each on 16 vCPUs (AMD EPYC, Intel Xeon).", "melt and quench of the insulator on the channel with PET-MAD, 10 runs (291 atoms): 1,188 to 1,873 s each on 16 vCPUs (AMD EPYC).", "r²SCAN relaxation of the stack in our DFT code, 10 runs (381 atoms): 717 to 1,431 s each on 16 vCPUs (Intel Xeon)."]}